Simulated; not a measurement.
{"formula": "Cu2ZnSiSe4", "space_group": "I-4", "property": "lattice thermal conductivity", "of": {"temperature_K": 300}, "method": {"name": "the phonons' Boltzmann equation with three-phonon, four-phonon and isotope scattering, and wave-like tunnelling between branches, on forces from r²SCAN", "program": "The DFT code, phono3py 4.13 and FourPhonon 1.3, with our own scripts for the force constants", "known_error": "In our test of r²SCAN near 300 K on 44 crystals that are bonded in three dimensions, it lay typically 13% above single crystals' measured values and 50% above polycrystals', and one in ten was off by a factor of 2."}, "notes": ["The crystal is taken as perfectly ordered, and any mixing of its elements on one kind of site, as in a solid solution, would usually lower the conductivity, and greatly if their masses differ widely.", "The conductivity is a mean over directions, for the perfect lattice as it is at 0 K, whether or not that survives to this temperature.", "The force constants were fitted to the forces in 178 randomly displaced supercells, with Born charges found by perturbation theory with r²SCAN.", "The strongest bonds set the cubic forces' share, which says little of a loosely held atom.", "The carriers' medians are weighted by the heat that each mode carries, and that of the free path needn't be the product of the other two. These medians follow whichever modes still carry the heat, so more scattering can raise them.", "Branches are counted from the lowest at each wavevector.", "The phonons' mesh has 1,210 wavevectors, and a listed mode's share of the heat is that of all its equivalent wavevectors together. The modes nearest Γ also stand for the longer waves that the mesh misses, so their shares, and those of the lowest frequencies, depend on the mesh.", "Tunnelling between branches is in the conductivity, and is left out of the shares of the heat and of the medians.", "The grains' walls are taken to scatter every phonon. The values by axis within one grain have the bulk crystal's tunnelling.", "An element's sites are numbered in the order in which the structure lists them.", "Wavevectors q are in the reciprocal axes of the conventional cell.", "The remaining notes are on the crystal's structure and ground state.", "r²SCAN puts Cu's and Ag's filled d levels too high, so such a compound's gap is typically 0.6 to 1.1 eV too narrow, and can close."], "structure": {"cell": {"a": 5.56, "c": 10.938}, "sites": [["Cu", "2a", 0, 0, 0], ["Cu", "2c", 0, 0.5, 0.25], ["Zn", "2b", 0, 0, 0.5], ["Si", "2d", 0, 0.5, 0.75], ["Se", "8g", 0.2368, 0.2553, 0.8709]], "relaxed_in": "r²SCAN", "starting_structure": "a calculated one from the Materials Project"}, "values": {"conductivity_W_per_m_K": 4.8, "conductivity_by_axis_W_per_m_K": {"a": 4.8, "b": 4.8, "c": 4.8}, "isotopically_pure_conductivity_W_per_m_K": 4.9, "conductivity_in_100_nm_grains_W_per_m_K": 2.2, "conductivity_by_axis_within_one_100_nm_grain_W_per_m_K": {"a": 2.3, "b": 2.3, "c": 2.1}, "frequency_below_which_heat_is_carried_in_100_nm_grains_cm-1": {"50%": 45, "90%": 92}, "percent_of_heat_by_the_lowest_three_branches_in_100_nm_grains": 79, "lattice_thermal_diffusivity_mm2_per_s": 2.6, "isochoric_heat_capacity_MJ_per_m3_K": 1.82, "heat_carriers": {"median_free_path_nm": 140, "median_speed_km_per_s": 2.4, "median_lifetime_ps": 45, "percent_of_heat_capacity_that_carries_half_the_heat": 0.32}, "frequency_below_which_heat_is_carried_cm-1": {"50%": 30, "90%": 63}, "percent_of_heat_by_frequency_cm-1": {"0 to 20": 19, "20 to 30": 31, "30 to 40": 16, "40 to 50": 15, "50 to 60": 9, "60 to 70": 2, "70 to 80": 2, "80 to 90": 2, "over 90": 5}, "percent_of_heat_by_branch": {"1": 34, "2": 32, "3": 24, "4": 1, "5": 2, "6": 2, "7 to 24": 5}, "modes_that_carry_the_most_heat": [{"branch": 3, "at": "q = (1/11, 0, 0)", "equivalent_wavevectors": 4, "frequency_cm-1": 24, "speed_km_per_s": 4.3, "lifetime_ps": 140, "percent_of_heat": 8.0}, {"branch": 3, "at": "q = (1/11, 0, 1/5)", "equivalent_wavevectors": 8, "frequency_cm-1": 38, "speed_km_per_s": 4.4, "lifetime_ps": 44, "percent_of_heat": 4.9}, {"branch": 2, "at": "q = (1/11, 0, 0)", "equivalent_wavevectors": 4, "frequency_cm-1": 15, "speed_km_per_s": 2.7, "lifetime_ps": 200, "percent_of_heat": 4.6}, {"branch": 1, "at": "q = (1/11, 0, 1/5)", "equivalent_wavevectors": 8, "frequency_cm-1": 16, "speed_km_per_s": 1.9, "lifetime_ps": 200, "percent_of_heat": 4.0}, {"branch": 3, "at": "q = (0, 0, 1/5)", "equivalent_wavevectors": 2, "frequency_cm-1": 26, "speed_km_per_s": 4.2, "lifetime_ps": 120, "percent_of_heat": 3.7}, {"branch": 2, "at": "q = (1/11, 0, 1/5)", "equivalent_wavevectors": 8, "frequency_cm-1": 23, "speed_km_per_s": 2.7, "lifetime_ps": 79, "percent_of_heat": 3.3}, {"branch": 2, "at": "q = (1/11, 1/11, 1/5)", "equivalent_wavevectors": 8, "frequency_cm-1": 22, "speed_km_per_s": 2.1, "lifetime_ps": 140, "percent_of_heat": 3.2}, {"branch": 1, "at": "q = (1/11, 0, 0)", "equivalent_wavevectors": 4, "frequency_cm-1": 14, "speed_km_per_s": 2.6, "lifetime_ps": 140, "percent_of_heat": 3.0}], "heat_capacity_weighted_anharmonic_linewidth_percent_of_frequency": 2.3, "cubic_forces_at_classical_thermal_displacements_percent_of_harmonic": 20, "four_phonon_percent_of_heat_carrying_phonons_scattering": 14, "tunnelling_percent_of_conductivity": 2}, "ground_state": {"method": "r²SCAN", "program": "dft", "energy_above_hull_meV_per_atom": 0, "magnetic_order": "none"}, "notes_on_the_results": {"notes": ["The conductivity would be 16% higher without four-phonon scattering, and unchanged in the relaxation-time approximation.", "Our own correction for the longest sound waves, which phono3py's mesh samples poorly, gives 18% of the conductivity.", "Tunnelling isn't calculated again for the mean values without four-phonon scattering, with one isotope of each element and in grains, but is held at 0.12 W/(m K).", "By the fitted force constants, the lowest optical mode at Γ is 62 cm⁻¹, moving the atoms mostly perpendicular to c, with 52% of its kinetic energy on Cu (33% on Cu2 and 19% on Cu1) and 38% on Se; and the lowest mode of the waves that double the cell, at q = (1/2, 1/2, 0), is 52 cm⁻¹, moving the atoms mostly perpendicular to c, with 45% of its kinetic energy on Se, 38% on Cu (35% on Cu1) and 17% on Zn.", "A separate calculation of its harmonic spectrum, by frozen waves, found no imaginary mode at its own wavevectors."]}, "run_times": {"this_property": ["Drawing of randomly displaced supercells: 2 s on 4 vCPUs (AMD EPYC).", "r²SCAN single point, 72 runs: from 13 s (40 atoms, 9 k-points) to 36 s (40 atoms, 24 k-points) on 16 vCPUs (AMD EPYC), summing to 22 min.", "r²SCAN single point, 110 runs: from 22 s (24 atoms, 12 k-points) to 60 s (40 atoms, 2×2×2 k-mesh) on 4 vCPUs (AMD EPYC), summing to 73 min.", "r²SCAN DFPT permittivity and Born charges with their ground state (8 atoms, 128 k-points, 432-point k-mesh for the density and further k-points of its own for the field's response): 58 s on 16 vCPUs (AMD EPYC).", "phono3py and FourPhonon, phonon Boltzmann transport with three-phonon scattering and randomly sampled four-phonon processes, after a fit of force constants to given forces (8 atoms, 1,210 three-phonon q-points): 2.0 min on 16 vCPUs (AMD EPYC).", "Together these used 12 vCPU-hours."]}}